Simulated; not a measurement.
{"formula": "TbPS4", "space_group": "I4_1/acd", "property": "surface energy and band edges", "of": {"face": "(1 0 1)", "termination": "3 S, with Tb2S2 at 0.27 Å beneath it as cut"}, "method": {"name": "r²SCAN on a slab, with HSE06 for the band edges that are marked so", "program": "our DFT code", "known_error": "In our tests on ten faces, ionisation energies were on average 0.4 eV off in HSE06 and 0.8 in r²SCAN, and up to 1.1 and 1.7 too low (MgO), and seven faces' affinities 0.3 and 0.4 eV off on average, and up to 0.9 and 1.2; the surface energy is untested."}, "notes": ["The cut breaks 6.8 Tb–S (2.83 to 3.01 Å) bonds per nm², for the two new faces together.", "The band edges leave out the 4f levels of Tb, which may really lie in the gap and set the ionisation energy or the affinity.", "The slab is bare and stoichiometric. A learned potential (PET-OMat) chose its cut and starting positions, from which r²SCAN relaxed it, with its middle held. A reconstruction may have been missed.", "The remaining notes are on the crystal's structure and ground state.", "Tb is calculated as trivalent, with its 4f electrons held in the core, so their moment and levels are left out. Its PAW file is pslibrary's, regenerated with an added f projector that was set by agreement with VASP.", "The gap in r²SCAN is usually too narrow, but the 4f levels that are left out, above all Pr's and Tb's, can really lie inside a wide gap, and make the real one narrower still."], "structure": {"origin_choice": 2, "cell": {"a": 10.755, "c": 19.102}, "sites": [["Tb", "8a", 0, 0.25, 0.375], ["Tb", "8b", 0, 0.25, 0.125], ["P", "16e", 0.0376, 0, 0.25], ["S", "32g", 0.0662, 0.0038, 0.839], ["S", "32g", 0.0884, 0.1134, 0.0031]], "relaxed_in": "r²SCAN", "starting_structure": "a measured one from the Crystallography Open Database", "slab": {"atoms": 144, "thickness_A": 28.1, "surface_cell": {"a": 10.75, "b": 12.21, "gamma": 116.1}}}, "values": {"surface_energy_J_per_m2": 0.27, "ionisation_energy_eV": 6.24, "electron_affinity_eV": 3.66, "ionisation_energy_hse06_eV": 6.64, "electron_affinity_hse06_eV": 3.42, "gap_at_face_eV": 2.58, "tensile_surface_stress_averaged_over_directions_N_per_m": 0.1, "outer_atoms_move_out_from_slab_middle_A": {"S": {"least": -0.14, "greatest": 0.08}}}, "ground_state": {"method": "r²SCAN", "program": "our DFT code", "energy_above_hull_meV_per_atom": 0, "magnetic_order_without_4f_moments": "none"}, "run_times": {"this_property": ["The learned potential PET-OMat, first guess at the structure, which DFT may not use (48 atoms): 14 s on 4 vCPUs (AMD EPYC).", "The learned potential PET-OMat, screening and relaxations of candidate slabs, 5 runs: from 10 s (at most 128 atoms) to 9.1 min (at most 200 atoms, 6 faces) on 16 vCPUs (AMD EPYC), summing to 24 min.", "Our DFT code, r²SCAN relaxation in a fixed cell, 6 runs (cell with vacuum): from 60 s (96 atoms, 4 k-points, 6 steps) to 7.4 min (240 atoms, 2 k-points, 6 steps) on 16 vCPUs, summing to 17 min.", "Our DFT code, r²SCAN single point, 12 runs: from 14 s (48 atoms, 14 k-points) to 2.9 min (144 atoms, 4 k-points, cell with vacuum) on 16 vCPUs, summing to 11 min.", "Our DFT code, r²SCAN single point (48 atoms, 12 k-points): 33 s on 4 vCPUs (Intel Xeon).", "Our DFT code, r²SCAN single point with band energies, 4 runs: from 11 s (48 atoms, 16 k-points, bands at 1 k-point) to 14 min (240 atoms, 2 k-points, bands at 10 k-points, cell with vacuum) on 16 vCPUs, summing to 22 min.", "Our DFT code, r²SCAN single point with band energies (48 atoms, 2×2×2 k-mesh, bands at 1 k-point): 24 s on 4 vCPUs (Intel Xeon).", "Our DFT code, HSE06 single point with band energies (48 atoms, 2×2×2 k-mesh, bands at 2 k-points): 4.5 min on 32 vCPUs (AMD EPYC).", "Our DFT code, HSE06 single point, 2 runs (cell with vacuum): 19 min (144 atoms, 1 k-point) and 40 min (96 atoms, 2 k-points) on 32 vCPUs (AMD EPYC).", "Our DFT code, HSE06 single point (96 atoms, 1 k-point, cell with vacuum): 4.4 min on 16 vCPUs (AMD EPYC).", "Together these used 55 vCPU-hours.", "These runs were for 3 cuts of its faces together."]}}